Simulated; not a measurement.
{"formula": "Ta2IrB2", "space_group": "Immm", "property": "electric field gradients and quadrupole couplings", "method": {"name": "r²SCAN", "program": "dft", "known_error": "These runs use's own PAW data, which differ from the ground state's."}, "notes": ["The gradients are for atoms at rest. Vzz is the tensor's principal value of largest size. A coupling is the size of eQVzz/h, for the isotope's tabulated quadrupole moment Q (Stone, IAEA, INDC(NDS)-0833, 2021).", "Spin–orbit coupling is left out, which can move the gradients at and beside Ta and Ir. In our tests it moved some heavy elements' by next to nothing, and Bi's in Bi₂Se₃ by over half."], "caution": "Some of these results are doubtful; see the notes after them.", "values": {"sites": {"Ta": {"Vzz_1e21_V_per_m2": -4.7, "asymmetry": 0.24, "isotope": "181Ta", "quadrupole_coupling_size_MHz": 360, "highest_NQR_line_MHz": 76.7}, "Ir": {"Vzz_1e21_V_per_m2": 8.29, "asymmetry": 0.56, "Vzz_axis": "along a", "isotope": "191Ir", "quadrupole_coupling_size_MHz": 164, "highest_NQR_line_MHz": 86.0}, "B": {"Vzz_1e21_V_per_m2": -0.34, "asymmetry": 0.07, "isotope": "11B", "quadrupole_coupling_size_MHz": 0.331, "highest_NQR_line_MHz": 0.165}}}, "structure": {"cell": {"a": 3.323, "b": 4.784, "c": 7.506}, "sites": [["Ta", "4i", 0, 0, 0.2961], ["Ir", "2b", 0, 0.5, 0.5], ["B", "4g", 0, 0.3101, 0]], "relaxed_in": "r²SCAN", "starting_structure": "a calculated one from the Alexandria database"}, "ground_state": {"method": "r²SCAN", "program": "dft", "energy_above_hull_meV_per_atom": 58, "magnetic_order": "none"}, "notes_on_the_results": {"notes": ["By Löwdin's projections in the DFT code, Ir's d orbitals hold 7.74 electrons, and dxy + dx²−y² − (dxz + dyz)/2 − dz² is −0.05, with z along the axis of Vzz. These counts move charge from anions to cations, so they compare only between sites with like neighbours, and to about 0.03 electron. A positive imbalance makes Vzz more positive, but uneven p orbitals, which aren't counted, often outweigh it.", "The gradient at Ir is less sure than the known error says.", "At Ta and B, a coarser mesh of k-points may change the gradient by up to a quarter, or by 0.04 × 10²¹ V/m² where it is small."]}, "run_times": {"this_property": ["r²SCAN single point with electric field gradients (5 atoms, 6,912 k-points): 86 s on 4 vCPUs (Intel Xeon).", "r²SCAN single point with electric field gradients on a coarser k-mesh as a check (5 atoms, 3,200 k-points): 41 s on 4 vCPUs (Intel Xeon).", "r²SCAN single point (5 atoms, 1,536 k-points): 14 s on 4 vCPUs (AMD EPYC).", "Together these used 9.4 vCPU-minutes."]}}